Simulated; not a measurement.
{"step": "AlI* → Al* + I*", "face": "CoAl(110)", "about": "Part of a network of reactions for the thermal atomic layer deposition of CoAl on itself. The slab was cut from the crystal at rev-vdW-DF2's lattice (a = 2.839 Å), and is 6.2 Å thick, with its lowest 50% of atoms held and Al and Co outermost. It's the face that NiAl and RhAl have lowest in rev-vdW-DF2, and its surface energy is 5% above that of CoAl's own lowest, (210), at the middle of the film's range of chemical potentials. In rev-vdW-DF2's tests of this slab with Cl, CO and an adatom, a finer k-mesh than the energies' moved an energy of adsorption by up to 0.02 eV (0.8%), a wider cell (where the site was the same) by 0.006 eV (0.3%), and more held layers by 0.04 eV (1.9%), where the percentages are of those energies' mean size. The clean slab has no moment in rev-vdW-DF2, but r²SCAN+rVV10 has a magnetic state that is 41 meV an atom lower, which isn't used.", "method": "Plane-wave PAW DFT in our DFT code. rev-vdW-DF2 made the structures and vibrations, from starts that learned potentials proposed, and r²SCAN+rVV10, optB88-vdW and RPBE are single points on those structures. optB88-vdW is close kin to rev-vdW-DF2, so their agreement shows little, and RPBE has no dispersion, so it binds large fragments too weakly. A star marks what is adsorbed. Each fragment is alone in its cell on a clean face, where a film that grows is crowded and rough. Energies are electronic, with no zero-point energy unless they say so. The slab is Al32Co32, with its lowest 32 atoms held, in a cell of 0.91 nm² by 22.5 Å, with a dipole correction. Its k-mesh is 2×2 shifted for structures and 3×3 shifted for energies, which are extrapolated from a Gaussian smearing of 0.2 eV. Each energy had a search for lower electronic states. rev-vdW-DF2's also tested for a magnet, and the other methods have spin only where it found one. Wavenumbers are with the slab held still, so by the reduced mass the stretch of a bond to one of its atoms is too low, by up to about half where that atom is much the lighter. Reactants and products are each at their lowest found, and apart, from runs that aren't among those timed here. Free molecules and solids were relaxed in rev-vdW-DF2 too, in cells and meshes of their own, and each method has one cutoff for them and the slab. Atoms count as bonded within 1.22 times the sum of their covalent radii plus 0.1 Å, and hollows of different stacking aren't told apart.", "search": "The learned potential PET-MAD began 18 scans and 40 guesses with the bonds half made, and refined the lowest, which it also tried at 24 other places. Another learned potential climbed from 32 copies of the lowest tops. DFT tried 3 of the lowest paths, and a lower one may exist. Moves between sites and conformers are taken to be faster than the step. One calculator jumped between all these structures, which is the likely cause of any warning on its trajectory's energy.", "known_errors": ["Against 15 barriers of small molecules on Ru, Rh, Ir and NiAl, derived from measurements (three are those of functionals that match molecular beams, one of them RPBE), the mean absolute error was 0.41 eV (46% of the mean size) in rev-vdW-DF2, 0.50 (55%) in r²SCAN+rVV10, 0.35 (39%) in optB88-vdW and 0.16 (18%) in RPBE. On average rev-vdW-DF2 put the 7 from the gas 0.56 eV (77%) too low, the 5 splittings on the surface 0.29 eV (31%) too low and the 3 recombinations 0.28 eV (22%) too high. In rev-vdW-DF2, 29 differences between them of over 0.2 eV (0.87 on average) were 58% off, and 86% had the right sign. So rev-vdW-DF2 missed our pass mark (0.2 eV and 25%, with differences under 50% off and 85% right in sign). RPBE met it. Trends between faces are barely tested. No measured case had a halogen, a precursor or a large ligand, or was on Mo or a silicide.", "In all 26 whole reactions that were checked against tabulated enthalpies (of metal halides, carbonyls and RuO₄), all four methods put the way from the gaseous precursor to the film too far uphill, by a mean 1.6 to 1.9 eV a molecule (47% to 57% of the mean size). Their spread doesn't show this error, and how it's shared among the steps is unknown.", "A random 162 steps were searched again on PET-MAD alone, about three times as hard and from another seed. In rev-vdW-DF2 its top was over 0.1 eV lower (about 14% of a typical barrier) in 24, and that much higher in 11. Only 10 of the lower ones were converged saddles that lead to the products, and those were at most 0.5 eV lower.", "As a test of the program alone, VASP made r²SCAN+rVV10 single points on the same structures for 1099 steps of smaller fragments without spin. Its barriers differed from our DFT code's by a mean 0.004 eV (0.6% of their mean size), and by at most 0.03."], "outcome": "The top is a saddle that was converged on DFT's forces, with a negative curvature along its mode. DFT relaxations from its two sides gave the structures before and after it. Those could stop at 0.05 eV/Å, so either may be a shelf and no true minimum. The Al–I distance is already 3.28 Å in the minimum before this saddle, which is past what counts as a bond. ", "top_above_the_reactants_eV": {"rev-vdW-DF2": 0.39, "r²SCAN+rVV10": 0.5, "optB88-vdW": 0.44, "RPBE": 0.79, "range": "0.40 eV, 75% of their mean size (0.11 eV without RPBE)"}, "top_above_the_free_molecule_eV": {"rev-vdW-DF2": -2.69, "r²SCAN+rVV10": -3.11, "optB88-vdW": -2.57, "RPBE": -1.87, "range": "1.24 eV, 48% of their mean size (0.54 eV without RPBE)", "signs": "agree"}, "reaction_energy_eV": {"rev-vdW-DF2": -0.15, "r²SCAN+rVV10": -0.18, "optB88-vdW": -0.06, "RPBE": 0.27, "range": "0.45 eV, 273% of their mean size (0.12 eV without RPBE)", "signs": "differ, but only by RPBE's"}, "rates": {"about": "By transition-state theory, at kT/h over the highest in free energy of the top and the two sides, with no tunnelling, diffusion or count of equivalent paths. Where two fragments meet, a constant is per site, and is to be multiplied by both coverages. The adsorbate's atoms vibrate harmonically on a rigid slab, with imaginary modes and those under 50 cm⁻¹ raised to that, which understates the entropy of what is loosely bound.", "°C": [200, 300, 400], "forward": {"rev-vdW-DF2_zero_point_change_to_the_top_eV": -0.01, "rev-vdW-DF2_prefactor_over_the_top_at_300_°C_per_s": "1.6e+12", "log10_rate_constant_per_s": {"rev-vdW-DF2": [8.2, 8.9, 9.4], "r²SCAN+rVV10": [7.0, 7.9, 8.6], "optB88-vdW": [7.6, 8.4, 9.0], "RPBE": [3.8, 5.3, 6.4], "range": [4.4, 3.6, 3.0], "range_without_RPBE": [1.2, 1.0, 0.8]}}, "backward": {"rev-vdW-DF2_zero_point_change_to_the_top_eV": -0.01, "rev-vdW-DF2_prefactor_over_the_top_at_300_°C_per_s": "2.2e+12", "log10_rate_constant_per_s": {"rev-vdW-DF2": [6.7, 7.7, 8.4], "r²SCAN+rVV10": [5.2, 6.5, 7.3], "optB88-vdW": [7.1, 8.0, 8.7], "RPBE": [6.8, 7.7, 8.4], "range": [1.9, 1.5, 1.4], "range_without_RPBE": [1.9, 1.5, 1.4]}}, "from_the_gas": {"about": "Of an ideal gas that is trapped at every collision, and then either leaves or takes this step, on 15 sites a nm².", "collisions_per_site_and_s_at_10_Pa": [6500.0, 5900.0, 5500.0], "log10_chance_per_collision": {"rev-vdW-DF2": [0.0, 0.0, 0.0], "r²SCAN+rVV10": [0.0, 0.0, 0.0], "optB88-vdW": [0.0, 0.0, 0.0], "RPBE": [0.0, 0.0, 0.0], "range": [0.0, 0.0, 0.0], "range_without_RPBE": [0.0, 0.0, 0.0]}}}, "in_rev-vdW-DF2": {"apart": {"AlI*": "Al to 2 Al and 2 Co", "Al*": "Al to 2 Al and 2 Co", "I*": "I to 2 Al and 2 Co"}, "along_the_path": {"before": {"eV_against_the_top_on_the_structures_mesh": -0.13, "parting_Al1–I2_Å": 3.28, "bonded": "Al to 2 Al and 2 Co; I to 2 Al and 2 Co"}, "top": {"eV_against_the_top_on_the_structures_mesh": 0.0, "parting_Al1–I2_Å": 3.96, "bonded": "Al to 2 Al and 2 Co; I to 1 Al and 1 Co"}, "after": {"eV_against_the_top_on_the_structures_mesh": -0.54, "parting_Al1–I2_Å": 5.69, "bonded": "Al to 2 Al and 2 Co; I to 2 Al and 2 Co"}}, "at_the_top": {"bonds_to_the_slab_Å": {"Al1–Co(s)": [2.28, 2.36], "Al1–Al(s)": [2.74, 2.75], "I2–Co(s)": [2.56], "I2–Al(s)": [3.01]}, "bader_charge_e": 0.41, "bader_charges_e": {"Al1": 0.81, "I2": -0.4}, "work_function_eV": {"clean": 5.0, "with_it": 4.7}, "d_band_centre_of_the_bonded_atoms_when_clean_eV": -0.72, "largest_move_of_a_slab_atom_Å": 0.13, "wavenumbers_cm-1": "23i 29 112 168 176 281", "structure_Å": "Al1 0.00 0.00 1.69; I2 -2.60 -2.92 2.34; Al(s) -1.77 1.13 -0.08; Al(s) 1.64 -1.28 -0.09; Co(s) 0.77 1.11 -0.15; Co(s) -0.87 -1.22 -0.14; Al(s) -3.39 -1.20 0.00; Co(s) -2.47 -3.53 -0.14"}}, "notes": ["No barrier was sought between the gas and its adsorbed state."], "run_times": ["a search for a fragment's poses with the learned potential PET-MAD (66 atoms): 106 s on 16 vCPUs (AMD EPYC).", "a search for a step's saddles with the learned potential PET-MAD (66 atoms): 423 s on 16 vCPUs (AMD EPYC).", "rev-vdW-DF2 search for a saddle and its ends in our DFT code, with the learned potential PET-MAD choosing the steps, 6 runs (66 atoms): 162 to 542 s each on 16 vCPUs (AMD EPYC, Intel Xeon).", "rev-vdW-DF2 relaxation of a slab in our DFT code (64 atoms): 17 s on 16 vCPUs (AMD EPYC).", "rev-vdW-DF2 single point on a slab in our DFT code, with a search for lower electronic states, 3 runs (64 to 66 atoms): 11 to 372 s each on 16 vCPUs (AMD EPYC).", "r²SCAN+rVV10 single point on a slab in our DFT code, with a search for lower electronic states, 2 runs (64 to 66 atoms): 62 to 148 s each on 16 vCPUs (AMD EPYC, Intel Xeon).", "optB88-vdW single point on a slab in our DFT code, with a search for lower electronic states, 2 runs (64 to 66 atoms): 23 to 26 s each on 16 vCPUs (AMD EPYC).", "RPBE single point on a slab in our DFT code, with a search for lower electronic states, 2 runs (64 to 66 atoms): 15 to 36 s each on 16 vCPUs (AMD EPYC).", "searches for saddles and their ends with a learned potential, and not DFT (66 atoms): 13 s on one shared H100.", "rev-vdW-DF2 force constants of an adsorbate by finite differences in our DFT code (66 atoms): 98 s on 16 vCPUs (AMD EPYC)."]}